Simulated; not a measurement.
{"formula": "Ca4AsPO", "space_group": "I4mm", "property": "Seebeck coefficient against doping and temperature", "of": {"carriers": "holes"}, "method": {"name": "Boltzmann equation at a constant relaxation time, on r²SCAN's bands with spin–orbit coupling", "program": "The DFT code and BoltzTraP2 26.3.1", "known_error": "In our only tests with gaps over 1 eV in r²SCAN, on three oxides and TiCoSb, whose gaps reach 2.2 eV, it fell short of all 14 measured coefficients, typically by a third."}, "notes": ["BoltzTraP2 interpolated the bands from 90 k-points that symmetry leaves distinct, and misses further points near the edges by about 1 meV.", "Each mass is that of one parabolic band with as many holes and the same conductivity or Seebeck coefficient.", "The values without an axis are for grains of all orientations side by side.", "While one sign of carrier conducts, the coefficient depends on how the relaxation time changes with energy, and not on its length. The second set of values has scattering in proportion to the density of states, which in doped crystals missed measurements by more, nearly always falling short, and sometimes had the wrong sign.", "Doping only moves the Fermi level in the static crystal's bands, which is crude at 10²¹ per cm³. Phonon drag and polarons are left out, and whether the crystal can be so doped or so heated isn't calculated.", "The remaining notes are on the crystal's structure and ground state.", "The gap in r²SCAN is typically 20 to 30% too narrow, by our tests."], "caution": "Some of these results are doubtful; see the notes after them.", "structure": {"cell": {"a": 4.508, "c": 15.245}, "sites": [["Ca", "2a", 0, 0, 0], ["Ca", "2a", 0, 0, 0.3455], ["Ca", "4b", 0, 0.5, 0.1679], ["As", "2a", 0, 0, 0.8071], ["P", "2a", 0, 0, 0.5342], ["O", "2a", 0, 0, 0.164]], "relaxed_in": "r²SCAN", "starting_structure": "a calculated one from the Alexandria database"}, "values": {"net_doping_per_cm3": [1e+18, 1e+19, 1e+20, 1e+21], "seebeck_coefficient_microvolt_per_K": {"300 K": [512, 316, 144, 56], "600 K": [626, 429, 242, 102], "900 K": [694, 497, 304, 137]}, "seebeck_coefficient_with_scattering_by_density_of_states_microvolt_per_K": {"300 K": [439, 247, 87, 22], "600 K": [543, 346, 162, 44], "900 K": [607, 410, 218, 67]}, "seebeck_coefficient_by_axis_microvolt_per_K": {"a": {"300 K": [522, 326, 151, 61], "600 K": [638, 440, 252, 108], "900 K": [707, 509, 315, 146]}, "c": {"300 K": [494, 299, 130, 41], "600 K": [599, 402, 215, 77], "900 K": [661, 463, 270, 104]}}, "conductivity_over_relaxation_time_1e18_per_ohm_m_s": {"300 K": [0.033, 0.33, 3.1, 25], "600 K": [0.029, 0.29, 2.8, 24], "900 K": [0.026, 0.26, 2.6, 22]}, "conductivity_over_relaxation_time_by_axis_1e18_per_ohm_m_s": {"a": {"300 K": [0.031, 0.32, 3.1, 29], "600 K": [0.03, 0.3, 3.0, 28], "900 K": [0.029, 0.29, 2.8, 26]}, "c": {"300 K": [0.036, 0.35, 3.0, 17], "600 K": [0.027, 0.27, 2.5, 16], "900 K": [0.021, 0.21, 2.0, 14]}}, "undoped_seebeck_coefficient_microvolt_per_K": {"900 K": -412}, "undoped_seebeck_coefficient_with_scattering_by_density_of_states_microvolt_per_K": {"900 K": -837}, "undoped_seebeck_coefficient_by_axis_microvolt_per_K": {"a": {"900 K": -494}, "c": {"900 K": 55}}, "undoped_conductivity_over_relaxation_time_1e18_per_ohm_m_s": {"900 K": 0.0003}, "undoped_conductivity_over_relaxation_time_by_axis_1e18_per_ohm_m_s": {"a": {"900 K": 0.00039}, "c": {"900 K": 0.00014}}, "undoped_carriers_of_each_sign_per_cm3": {"900 K": 3200000000000000.0}, "fermi_level_below_the_valence_band_top_eV": {"300 K": [-0.08, -0.02, 0.06, 0.24], "600 K": [-0.24, -0.12, 0.02, 0.22], "900 K": [-0.42, -0.24, -0.05, 0.19]}, "conductivity_mass_in_electron_masses": {"300 K": [0.85, 0.86, 0.91, 1.1], "600 K": [0.97, 0.97, 1.0, 1.2], "900 K": [1.1, 1.1, 1.1, 1.3]}, "seebeck_mass_in_electron_masses": {"300 K": [1.2, 1.2, 1.2, 1.9], "600 K": [1.4, 1.4, 1.5, 1.8], "900 K": [1.6, 1.6, 1.6, 1.8]}, "highest_power_factor_over_relaxation_time_1e10_W_per_m_K2_s": {"300 K": 8.2, "600 K": 25, "900 K": 42}, "doping_at_that_power_factor_per_cm3": {"300 K": 8e+20, "600 K": 8e+20, "900 K": 9e+20}, "seebeck_coefficient_at_that_power_factor_microvolt_per_K": {"300 K": 63, "600 K": 113, "900 K": 145}, "with_a_coefficient_of_at_least_100_microvolt_per_K": {"highest_power_factor_over_relaxation_time_1e10_W_per_m_K2_s": {"300 K": 6.8}, "doping_at_that_power_factor_per_cm3": {"300 K": 2e+20}, "seebeck_coefficient_at_that_power_factor_microvolt_per_K": {"300 K": 101}}, "gap_of_these_bands_eV": 1.59}, "ground_state": {"method": "r²SCAN", "program": "dft", "energy_above_hull_meV_per_atom": 1, "magnetic_order": "none"}, "notes_on_the_results": {"notes": ["The bands have a gap of 1.59 eV, against a gap of 1.63 eV without spin–orbit coupling.", "Within 0.3 eV of their top, the valence bands have maxima at Γ (one valley, shared by 2 bands) and at Γ (one valley, 0.15 eV lower).", "The undoped values hang on the gap, and the coefficient above all on the assumption that electrons and holes have the same relaxation time. At 900 K they hold only for a perfect crystal, since a real one's defects can outnumber so few carriers. At 900 K the coefficient can be tens of μV/K off, since the sums count no state over 18 kT from the Fermi level. At 300 and 600 K the gap is too wide for the sums to give them.", "The highest power factor is sought among the dopings of 10¹⁷ to 10²¹ per cm³ that give the coefficient the carriers' own sign, and leave the Fermi level within 0.5 eV of the gap. At 300 K its coefficient is under 100 μV/K in size, so the carriers' own conduction of heat would leave a poor thermoelectric."]}, "run_times": {"this_property": ["r²SCAN+SOC single point with band energies, 3 runs (7 atoms, 75 k-points): from 6 s (bands at 33 k-points) to 12 s (bands at 30 k-points) on 16 vCPUs, summing to 26 s.", "BoltzTraP2, band interpolation and Boltzmann transport (7 atoms, 18 bands, 90 irreducible k-points): 6 s on 4 vCPUs (AMD EPYC).", "BoltzTraP2, band interpolation and search for valleys (7 atoms, 18 bands, 90 irreducible k-points): 3 s on 4 vCPUs (AMD EPYC).", "Together these used 7.5 vCPU-minutes."]}}